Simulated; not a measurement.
{"formula": "Ba2LaZn6", "space_group": "P6/mmm", "property": "orbital make-up of the electronic states", "method": {"name": "r²SCAN, with Löwdin's projections of the states", "program": "our DFT code", "known_error": "In our tests on 61 crystals, our DFT code and VASP agreed within 0.05 eV on a centre and 1 point on a share nine times in ten, but another choice of orbitals often changes a share by 10 to 60% of itself, and typically moves a centre by 0.1 eV, or by 0.3 for an early metal's d and 0.7 for a metal's p."}, "notes": ["Our DFT code projects the states on free atoms' orbitals, made orthogonal by Löwdin's method, and our own script averages over energy, so counts and shares are approximate.", "A shell's centre is the mean energy of the middle 80% of its filled states, over all its element's atoms, and its marks are the means around their 10% and 90% points. Its count includes its share of the bonds, so a formally empty shell has one too.", "In our tests against measurement (in arXiv:1505.05245 and arXiv:2007.11150), r²SCAN put the d states of Zn and Cd 1.6 to 3.2 eV too high.", "Energies are from the Fermi level, and states are counted down to −12 eV, or −17 for Ba 5p, La 5d and Zn 3d. A shell may have gaps between its marks, so its centre is a mean and needn't be a level. Weight in a distant band can pull a mark far out, and the centre too.", "Densities of states are of both spins, and are converged to about 5%, except beside narrow peaks and in dips. Those at the Fermi level are averaged over about 0.1 eV, so beside a steep edge they take in its tail.", "The empty d shell of Ba is projected on for the shares, and not for the counts.", "The d shells of Ba and La are wide enough to take in part of the neighbours' states, so their weight in the filled states and at the Fermi level can be too high.", "The f shell of La is empty in the free atom, so its count is mixed in from other states, and its weight in the filled states and at the Fermi level depends much on the projection.", "These states are calculated without spin–orbit coupling, which would split Ba 5p."], "caution": "Some of these results are doubtful; see the notes after them.", "structure": {"cell": {"a": 8.05, "c": 4.196}, "sites": [["Ba", "2c", "1/3", "2/3", 0], ["La", "1a", 0, 0, 0], ["Zn", "6k", 0.325, 0, 0.5]], "relaxed_in": "r²SCAN", "starting_structure": "a calculated one from the Alexandria database"}, "values": {"filled_shells": {"Ba 5p": {"electrons_per_atom": 6.0, "centre_eV": -13.74, "lower_mark_eV": -13.9, "upper_mark_eV": -13.6}, "La 5d": {"electrons_per_atom": 2.7, "centre_eV": -1.74, "lower_mark_eV": -5.3, "upper_mark_eV": -0.2}, "La 4f": {"electrons_per_atom": 0.2, "centre_eV": -1.06, "lower_mark_eV": -4.3, "upper_mark_eV": -0.1}, "Zn 3d": {"electrons_per_atom": 10.0, "centre_eV": -7.36, "lower_mark_eV": -7.7, "upper_mark_eV": -7.1}}, "states_at_the_fermi_level_per_eV_per_atom": 1.06, "mean_states_per_eV_per_atom_in_ranges_from_the_fermi_level": {"−1.5 to 0 eV": 0.54, "−0.3 to 0 eV": 0.76, "0 to 0.3 eV": 1.18, "0 to 1.5 eV": 0.77}, "shares_at_the_fermi_level_percent": {"Ba 5d": 31, "La 5d": 25, "La 4f": 2, "Zn 3d": 1, "the rest": 41}, "states_at_the_fermi_level_per_eV_per_atom_of_its_element": {"Ba 5d": 1.5, "La 5d": 2.37, "La 4f": 0.19, "Zn 3d": 0.008}}, "ground_state": {"method": "r²SCAN", "program": "our DFT code", "energy_above_hull_meV_per_atom": 78, "magnetic_order": "none"}, "notes_on_the_results": {"notes": ["Within 1.5 eV of the Fermi level the density of states, per eV and atom and averaged over about 0.1 eV, is highest (1.20) at +0.15 eV. It stays above half of that from −0.38 to +1.03 eV. Within 1.5 eV of the Fermi level it is lowest (0.23) at the lower end of that range.", "The rest of the states lies in shells that aren't named, such as most elements' outer s, or in no orbital, as between the atoms. At the Fermi level it is so large that the named shells are a poor description. Most metals' empty p shells aren't projected on, so their neighbours' counts and shares take in part of that weight."]}, "run_times": {"this_property": ["Our DFT code, r²SCAN single point with density of states, 2 runs (9 atoms, 225 k-points, 1,600-point k-mesh for the density of states): 16 s each on 16 vCPUs (AMD EPYC).", "Of these, the runs added for the analysis of the shells (methods run: r²SCAN) used 4.3 vCPU-minutes.", "Of these, the runs added for the analysis of the Fermi level (methods run: r²SCAN) used 4.3 vCPU-minutes.", "A calculation may also rest on runs that weren't added for it."]}}